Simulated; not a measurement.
{"series": "The ions of WH₅₋ₙClₙ, in the gas", "what_changes": "the number of H ligands that Cl replaces, n", "about": "These values are gathered from the members' own records, and the series may have further members that aren't given here. A pair of members is compared in the methods that have both. The methods disagree on it if two put it in opposite orders, each by more than any stated margin, and it's otherwise too close to tell if one is within that margin. Signs are counted likewise. A percentage is null where the mean size is within the margin. Agreement between methods doesn't show that they're right.", "quantities": [{"quantity": "the vertical ionisation energy, in eV", "methods_and_checks": ["Single points in PySCF, in a triple-zeta basis with diffuse functions (quadruple zeta for CCSD(T)), on ωB97X-D3(BJ) structures, with a shared spin–orbit shift and, unless the value is vertical, zero-point energy. A member may never have been made. The check that follows covers only the members that are marked as within it. On 24 measured vertical ionisation energies of transition metals' compounds (d⁰ and d¹⁰ halides and oxides, metallocenes and two carbonyls), ωB97M-V is off by a mean of 0.22 eV (2.3%), which passes the limit of 5% that was set beforehand, as do its trends."], "members": [{"member": "WH5", "ωB97M-V": 8.73, "PBE0-D3(BJ)": 8.76, "r²SCAN-D4": 8.79, "B2GP-PLYP-D3(BJ)": 8.72, "CCSD(T)": 8.72}, {"member": "WH2Cl3", "note": "WH2Cl3 keeps 1 imaginary mode, of up to 92i cm⁻¹, which pushing the atoms that way didn't remove.", "ωB97M-V": 8.55, "PBE0-D3(BJ)": 8.42, "r²SCAN-D4": 8.25, "B2GP-PLYP-D3(BJ)": 8.28, "CCSD(T)": 8.38}, {"member": "WHCl4", "ωB97M-V": 8.55, "PBE0-D3(BJ)": 8.34, "r²SCAN-D4": 8.11, "B2GP-PLYP-D3(BJ)": 8.16, "CCSD(T)": 8.31}, {"member": "WCl5", "ωB97M-V": 8.97, "PBE0-D3(BJ)": 8.68, "r²SCAN-D4": 8.4, "B2GP-PLYP-D3(BJ)": 8.47, "CCSD(T)": 8.68}], "agreement": {"margin": 0.05, "all methods": {"on_each_member's_sign": {"agree": 4, "disagree": 0}, "on_each_pair's_order": {"agree": 4, "disagree": 1, "too_close_to_tell": 1}}, "PBE0-D3(BJ) against ωB97M-V": {"on_each_member's_sign": {"agree": 4, "disagree": 0}, "on_each_pair's_order": {"agree": 4, "disagree": 1, "too_close_to_tell": 1}, "mean_difference": -0.15, "mean_absolute_difference_as_percent_of_the_mean_size": 1.9, "mean_absolute_difference_in_changes_between_members_as_percent_of_their_mean_size": 72.2}, "r²SCAN-D4 against ωB97M-V": {"on_each_member's_sign": {"agree": 4, "disagree": 0}, "on_each_pair's_order": {"agree": 4, "disagree": 1, "too_close_to_tell": 1}, "mean_difference": -0.313, "mean_absolute_difference_as_percent_of_the_mean_size": 3.9, "mean_absolute_difference_in_changes_between_members_as_percent_of_their_mean_size": 141.0}, "B2GP-PLYP-D3(BJ) against ωB97M-V": {"on_each_member's_sign": {"agree": 4, "disagree": 0}, "on_each_pair's_order": {"agree": 4, "disagree": 1, "too_close_to_tell": 1}, "mean_difference": -0.293, "mean_absolute_difference_as_percent_of_the_mean_size": 3.4, "mean_absolute_difference_in_changes_between_members_as_percent_of_their_mean_size": 110.4}, "CCSD(T) against ωB97M-V": {"on_each_member's_sign": {"agree": 4, "disagree": 0}, "on_each_pair's_order": {"agree": 4, "disagree": 0, "too_close_to_tell": 2}, "mean_difference": -0.178, "mean_absolute_difference_as_percent_of_the_mean_size": 2.0, "mean_absolute_difference_in_changes_between_members_as_percent_of_their_mean_size": 63.2}}}, {"quantity": "the adiabatic ionisation energy, in eV", "methods_and_checks": ["Single points in PySCF, in a triple-zeta basis with diffuse functions (quadruple zeta for CCSD(T)), on ωB97X-D3(BJ) structures, with a shared spin–orbit shift and, unless the value is vertical, zero-point energy. A member may never have been made. Each ion has the lowest form that any start reached. Other isomers weren't searched for, and may lie lower. The check that follows covers only the members that are marked as within it. On 23 measured adiabatic ionisation energies of transition metals' compounds (small oxides, carbonyls, Cp compounds and three monofluorides), ωB97M-V is off by a mean of 0.22 eV (2.9%), which passes the limit of 5% that was set beforehand, as do its trends."], "members": [{"member": "WH5", "note": "WH5⁺ has 1 new H–H contact at a bonding distance (0.83 Å). So this value isn't comparable with an intact ion's.", "ωB97M-V": 8.51, "PBE0-D3(BJ)": 8.49, "r²SCAN-D4": 8.57, "B2GP-PLYP-D3(BJ)": 8.53, "CCSD(T)": 8.54}, {"member": "WH2Cl3", "note": "WH2Cl3 keeps 1 imaginary mode, of up to 92i cm⁻¹, which pushing the atoms that way didn't remove.", "ωB97M-V": 8.33, "PBE0-D3(BJ)": 8.2, "r²SCAN-D4": 8.07, "B2GP-PLYP-D3(BJ)": 8.11, "CCSD(T)": 8.23}, {"member": "WHCl4", "ωB97M-V": 8.32, "PBE0-D3(BJ)": 8.11, "r²SCAN-D4": 7.94, "B2GP-PLYP-D3(BJ)": 8.0, "CCSD(T)": 8.16}, {"member": "WCl5", "ωB97M-V": 8.82, "PBE0-D3(BJ)": 8.55, "r²SCAN-D4": 8.33, "B2GP-PLYP-D3(BJ)": 8.41, "CCSD(T)": 8.62}], "agreement": {"margin": 0.05, "all methods": {"on_each_member's_sign": {"agree": 4, "disagree": 0}, "on_each_pair's_order": {"agree": 4, "disagree": 1, "too_close_to_tell": 1}}, "PBE0-D3(BJ) against ωB97M-V": {"on_each_member's_sign": {"agree": 4, "disagree": 0}, "on_each_pair's_order": {"agree": 5, "disagree": 0, "too_close_to_tell": 1}, "mean_difference": -0.158, "mean_absolute_difference_as_percent_of_the_mean_size": 1.9, "mean_absolute_difference_in_changes_between_members_as_percent_of_their_mean_size": 49.4}, "r²SCAN-D4 against ωB97M-V": {"on_each_member's_sign": {"agree": 4, "disagree": 0}, "on_each_pair's_order": {"agree": 4, "disagree": 1, "too_close_to_tell": 1}, "mean_difference": -0.267, "mean_absolute_difference_as_percent_of_the_mean_size": 3.5, "mean_absolute_difference_in_changes_between_members_as_percent_of_their_mean_size": 105.4}, "B2GP-PLYP-D3(BJ) against ωB97M-V": {"on_each_member's_sign": {"agree": 4, "disagree": 0}, "on_each_pair's_order": {"agree": 4, "disagree": 1, "too_close_to_tell": 1}, "mean_difference": -0.233, "mean_absolute_difference_as_percent_of_the_mean_size": 2.9, "mean_absolute_difference_in_changes_between_members_as_percent_of_their_mean_size": 82.7}, "CCSD(T) against ωB97M-V": {"on_each_member's_sign": {"agree": 4, "disagree": 0}, "on_each_pair's_order": {"agree": 5, "disagree": 0, "too_close_to_tell": 1}, "mean_difference": -0.108, "mean_absolute_difference_as_percent_of_the_mean_size": 1.4, "mean_absolute_difference_in_changes_between_members_as_percent_of_their_mean_size": 44.6}}}, {"quantity": "the adiabatic electron affinity, in eV", "methods_and_checks": ["Single points in PySCF, in a triple-zeta basis with diffuse functions (quadruple zeta for CCSD(T)), on ωB97X-D3(BJ) structures, with a shared spin–orbit shift and, unless the value is vertical, zero-point energy. A member may never have been made. Each ion has the lowest form that any start reached. Other isomers weren't searched for, and may lie lower. The check that follows covers only the members that are marked as within it. On 36 measured adiabatic electron affinities of transition metals' compounds (mostly oxides and carbonyls, with only two halides), ωB97M-V is off by a mean of 0.20 eV (9.8%), which passes the limit of 12% that was set beforehand, as do its trends."], "members": [{"member": "WH5", "ωB97M-V": 1.49, "PBE0-D3(BJ)": 1.33, "r²SCAN-D4": 1.3, "B2GP-PLYP-D3(BJ)": 1.3, "CCSD(T)": 1.41}, {"member": "WH2Cl3", "note": "WH2Cl3 keeps 1 imaginary mode, of up to 92i cm⁻¹, which pushing the atoms that way didn't remove.", "ωB97M-V": 2.38, "PBE0-D3(BJ)": 2.2, "r²SCAN-D4": 2.15, "B2GP-PLYP-D3(BJ)": 2.19, "CCSD(T)": 2.29}, {"member": "WHCl4", "ωB97M-V": 3.24, "PBE0-D3(BJ)": 3.01, "r²SCAN-D4": 2.91, "B2GP-PLYP-D3(BJ)": 3.0, "CCSD(T)": 3.15}, {"member": "WCl5", "ωB97M-V": 3.58, "PBE0-D3(BJ)": 3.3, "r²SCAN-D4": 3.12, "B2GP-PLYP-D3(BJ)": 3.27, "CCSD(T)": 3.46}], "agreement": {"margin": 0.05, "all methods": {"on_each_member's_sign": {"agree": 4, "disagree": 0}, "on_each_pair's_order": {"agree": 6, "disagree": 0}}, "PBE0-D3(BJ) against ωB97M-V": {"on_each_member's_sign": {"agree": 4, "disagree": 0}, "on_each_pair's_order": {"agree": 6, "disagree": 0}, "mean_difference": -0.213, "mean_absolute_difference_as_percent_of_the_mean_size": 8.0, "mean_absolute_difference_in_changes_between_members_as_percent_of_their_mean_size": 5.8}, "r²SCAN-D4 against ωB97M-V": {"on_each_member's_sign": {"agree": 4, "disagree": 0}, "on_each_pair's_order": {"agree": 6, "disagree": 0}, "mean_difference": -0.302, "mean_absolute_difference_as_percent_of_the_mean_size": 11.3, "mean_absolute_difference_in_changes_between_members_as_percent_of_their_mean_size": 12.8}, "B2GP-PLYP-D3(BJ) against ωB97M-V": {"on_each_member's_sign": {"agree": 4, "disagree": 0}, "on_each_pair's_order": {"agree": 6, "disagree": 0}, "mean_difference": -0.233, "mean_absolute_difference_as_percent_of_the_mean_size": 8.7, "mean_absolute_difference_in_changes_between_members_as_percent_of_their_mean_size": 5.8}, "CCSD(T) against ωB97M-V": {"on_each_member's_sign": {"agree": 4, "disagree": 0}, "on_each_pair's_order": {"agree": 6, "disagree": 0}, "mean_difference": -0.095, "mean_absolute_difference_as_percent_of_the_mean_size": 3.6, "mean_absolute_difference_in_changes_between_members_as_percent_of_their_mean_size": 1.7}}}, {"quantity": "the peak of the total cross section for ionisation by electrons, in Å²", "methods_and_checks": ["The binary-encounter-Bethe (BEB) model, on PySCF's Hartree–Fock orbitals with its threshold moved to DFT's ionisation energy, or on G₀W₀'s levels from ωB97X-D3(BJ). Both have core potentials beyond Ne. On 1 measured peak cross section of a transition metal's compound, BEB on Hartree–Fock's levels is off by 0.30 Å² (2.0%), but that is too few to judge."], "members": [{"member": "WH5", "BEB on Hartree–Fock's levels": 7.6, "BEB on G₀W₀'s levels": 8.45}, {"member": "WH2Cl3", "note": "WH2Cl3 keeps 1 imaginary mode, of up to 92i cm⁻¹, which pushing the atoms that way didn't remove.", "BEB on Hartree–Fock's levels": 14.1, "BEB on G₀W₀'s levels": 16.3}, {"member": "WHCl4", "BEB on Hartree–Fock's levels": 16.3, "BEB on G₀W₀'s levels": 19.1}, {"member": "WCl5", "BEB on Hartree–Fock's levels": 18.4, "BEB on G₀W₀'s levels": 21.8}], "agreement": {"BEB on G₀W₀'s levels against BEB on Hartree–Fock's levels": {"on_each_member's_sign": {"agree": 4, "disagree": 0}, "on_each_pair's_order": {"agree": 6, "disagree": 0}, "mean_difference": 2.31, "mean_absolute_difference_as_percent_of_the_mean_size": 16.4, "mean_absolute_difference_in_changes_between_members_as_percent_of_their_mean_size": 23.8}}}, {"quantity": "the mean static electronic polarisability, in Å³", "methods_and_checks": ["ωB97M-V without its VV10 term, in PySCF, with all electrons in x2c-TZVPPall and diffuse functions. The polarisability is the electronic part alone, from the dipole in small static fields. The check that follows covers only the members that are marked as within it. On 16 measured polarisabilities (of hydrides, halides, three metallocenes and OsO4), ωB97M-V is off by a mean of 0.31 Å³ (3.6%), which passes the limit of 6% that was set beforehand, as do its trends."], "members": [{"member": "WH5", "ωB97M-V": 7.27}, {"member": "WH2Cl3", "note": "WH2Cl3 keeps 1 imaginary mode, of up to 92i cm⁻¹, which pushing the atoms that way didn't remove.", "ωB97M-V": 13.1}, {"member": "WHCl4", "ωB97M-V": 15.7}, {"member": "WCl5", "ωB97M-V": 18.8}]}]}